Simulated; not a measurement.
{"formula": "HfTi3N4", "space_group": "Cmmm", "property": "plasma frequency and Fermi velocity", "method": {"name": "r²SCAN", "program": "The DFT code and BoltzTraP2 26.3.1", "known_error": "In our tests on 28 metals, its plasma frequencies missed the measured ones by 13% in the median and were mostly too high, most of all in the magnets Fe and FeSn, at 1.7 and 2.6 times the measured."}, "notes": ["BoltzTraP2 interpolated the bands from 2662 irreducible k-points. The sums over the Fermi surface are at 300 K, without spin–orbit coupling. The plasma frequency is Drude's, unscreened. All electrons are taken to have one mean free path λ, which isn't calculated. Correlations that make electrons heavier are left out."], "structure": {"cell": {"a": 6.098, "b": 8.631, "c": 3.06}, "sites": [["Hf", "2a", 0, 0, 0], ["Ti", "2b", 0.5, 0, 0], ["Ti", "4f", 0.25, 0.25, 0.5], ["N", "4h", 0.2571, 0, 0.5], ["N", "4i", 0, 0.2537, 0]], "relaxed_in": "r²SCAN", "starting_structure": "a calculated one from the Alexandria database"}, "values": {"plasma_frequency_eV": 6.8, "rms_fermi_velocity_1e5_m_per_s": 6.61, "resistivity_times_mean_free_path_1e-16_ohm_m2": 7.3, "lowest_plasma_frequency_eV": 6.61, "highest_plasma_frequency_eV": 6.95, "resistivity_times_mean_free_path_along_best_axis_1e-16_ohm_m2": 7.1, "resistivity_times_mean_free_path_along_worst_axis_1e-16_ohm_m2": 7.62}, "ground_state": {"method": "r²SCAN", "program": "dft", "energy_above_hull_meV_per_atom": 31, "magnetic_order": "none"}, "notes_on_the_results": {"notes": ["The plasma frequency is 6.95 eV along c, 6.85 along b and 6.61 along a, with a root mean square of 6.80.", "The resistivity times λ is 7.10 × 10⁻¹⁶ Ω m² along c, 7.19 along b and 7.62 along a, with a harmonic mean of 7.30."]}, "run_times": {"this_property": ["r²SCAN single point with band energies, 5 runs (8 atoms, 600 k-points): from 12 s (bands at 168 k-points) to 24 s (bands at 1,024 k-points) on 4 vCPUs, summing to 84 s.", "r²SCAN single point with band energies, 2 runs (8 atoms, 600 k-points): 7 s (bands at 320 k-points) and 22 s (bands at 1,331 k-points) on 16 vCPUs.", "r²SCAN single point with band energies (8 atoms, 600 k-points, bands at 1,331 k-points): 4 s on one H100 GPU.", "BoltzTraP2, band interpolation and Boltzmann transport, 4 runs (8 atoms, 5 bands): from 8 s (168 irreducible k-points) to 38 s (2,662 irreducible k-points) on 4 vCPUs (Intel Xeon), summing to 67 s.", "Together these used 18 vCPU-minutes and 4 s of an H100."]}}